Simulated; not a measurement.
{"material": "amorphous SiO₂/largely crystalline HfO₂ with an oxide layer of Tl, at 10.9×10¹⁴ cations/cm²", "family": "thinner and thicker dipole layers between amorphous silica and largely crystalline hafnia", "design": {"dopant": "Tl", "codopant": null, "share": 50, "cations": 12}, "added_cations_1e14_per_cm2": {"Tl": 10.88}, "method": "Learned potentials made this structure. NEP89 quenched the two films, and PET-MAD relaxed them, and then, with every mass set to 25 u, melted the middle of the stack at 5000 K, held it at 3200 K for 4.5 ps, cooled it to 1400 K in 9 ps and then to 100 K, and relaxed it. r²SCAN at 500 eV (PAW, Γ point, dipole correction) then relaxed it for up to 12 steps, towards 0.12 eV/Å. Atoms tagged 0 stayed where the potentials put them, and those tagged 2 moved as one body. The undoped stacks' and crystalline oxides' values were calculated beforehand in the DFT code, with the same PAW files. A threshold shift is the vacuum step of a blank, which is the same stack with a layer of HfO₂, less this stack's. The blank's layer has as many cations as this one. What HSE06 adds to the blank is taken from a blank with eight. No cell was tested for whether bonds still join the silica to the hafnia.", "check_against_measurements": "At this dose the method failed its check. With La, Al and Y, mean shifts from the blank were 0.37 V off, where predicting no shift gives 0.29, though the three came out in the measured order. From the stack with no layer, which wasn't the check's zero, they were 0.20 V off. The measured values were interpolated or scaled from other doses, and the other elements and quantities are unchecked at this one. No measured shift was compared for Tl.", "limits": "There is no silicon channel, gate metal or fixed charge, and the layer was put at the interface by hand. The potentials have no explicit long-range electrostatics. PET-MAD's energies favour large dipoles more than r²SCAN's do, so it probably exaggerates differences between layers. The slab's free faces can set its gap. The melt's height is fixed by an assumed volume for each oxide, which the added thickness mostly repeats.", "note": "This is one small glass. Its step scatters from glass to glass by 0.6 to 1.2 V, depending on the layer, so only the mean of many is a prediction. A state's shares are as the DFT code divides it among the atoms, and another division would give other shares.", "zero_of_the_shifts": "The blank only adds HfO₂ to HfO₂, which should shift nothing, yet its vacuum step lies 0.41 ± 0.05 V from that of the stack with no layer, for an unknown cause. So the zero of these shifts is unsure by about that much, and those from the blank were mostly more negative than the measured ones.", "threshold_shift_of_all_cells_V": {"mean": -1.462, "standard_error": 0.076, "cells": 119, "mean_from_the_stack_with_no_layer": -1.042}, "r2SCAN": {"vacuum_step_hafnia_less_silica_eV": -0.097, "slab_gap_eV": 2.873, "highest_filled_state_shares": {"O": 0.64, "Si": 0.0, "Hf": 0.04, "Tl": 0.32}, "lowest_empty_state_shares": {"O": 0.25, "Si": 0.0, "Hf": 0.03, "Tl": 0.72}, "threshold_shift_V": -1.742, "largest_force_left_eV_per_angstrom": 0.088, "dopants": {"Tl": {"effective_coordination_number": 2.83, "oxygen_bond_angstrom": 2.529, "share_of_its_oxygens_on_Si": 0.12, "share_of_its_oxygens_on_Hf": 0.88}}, "Si_O_Si_bridges": 47, "oxygens_on_one_Si": 2, "O_O_bonds": 0}, "structure_from_the_learned_potentials": {"cell_angstrom": [10.5, 10.5, 31.0], "elements": "O O O O O Si Si O O O O O O O Si O O Si O O O Si Si Si Si O O Si O O O Si O Si O O O O O O O Si O O O Si O Si O O Si Si O O Si O Si O O Si Si O O O Si O Si O O Si O Si O O O O Hf Hf O Hf Hf O O O O O O O O Hf O O Hf Hf O Hf O Hf Hf O O O Hf O Hf Hf O Hf O Hf O O O O Hf O Hf Hf O Hf O Hf O Hf O O O O O O O O O O O O O O O Hf Hf Hf O O Tl Tl Tl O Tl Tl Tl Tl Tl O O O O Tl Tl Tl Tl O", "tags": "000100001100000111100001011101001111100100100110101111101101001110011110211212212211111222212122211111211222112122121222111211122212112221212112111111111111111111", "positions_angstrom": [[8.595, 2.858, 5.491], [7.49, 2.323, 7.802], [4.572, 2.184, 8.086], [4.409, 6.302, 12.379], [8.938, 7.068, 8.743], [7.246, 3.088, 6.392], [4.482, 1.883, 6.497], [7.182, 4.684, 6.675], [7.918, 3.013, 11.933], [4.83, 0.078, 9.724], [0.291, 10.341, 8.156], [3.583, 8.041, 6.039], [9.866, 8.601, 6.45], [5.073, 6.066, 6.604], [10.054, 2.414, 6.094], [0.973, 5.698, 9.887], [1.906, 5.618, 12.345], [4.69, 1.698, 9.621], [3.31, 2.093, 10.353], [5.875, 2.416, 5.812], [7.478, 7.368, 6.641], [3.532, 6.531, 6.643], [8.811, 2.454, 8.724], [4.533, 7.913, 12.068], [6.568, 6.095, 7.178], [8.811, 3.788, 9.607], [2.404, 9.854, 10.654], [2.672, 2.328, 11.82], [2.935, 6.519, 8.164], [3.434, 5.002, 10.239], [10.207, 0.818, 5.756], [3.209, 9.513, 6.627], [3.574, 3.616, 12.458], [10.125, 8.798, 11.944], [0.815, 9.619, 12.734], [1.143, 2.676, 11.776], [8.999, 1.151, 9.654], [2.65, 5.409, 5.83], [6.499, 6.269, 8.799], [5.932, 2.287, 10.484], [4.184, 0.282, 6.252], [2.167, 3.931, 6.371], [2.854, 0.931, 12.728], [8.343, 9.506, 8.268], [10.048, 2.59, 7.704], [7.668, 6.81, 9.778], [5.961, 1.85, 13.254], [9.527, 10.202, 9.166], [7.781, 5.696, 10.959], [0.786, 3.398, 5.667], [3.381, 5.128, 11.855], [2.362, 9.949, 12.269], [9.98, 9.404, 10.47], [4.32, 8.137, 10.464], [0.561, 5.788, 11.457], [2.064, 4.099, 8.005], [3.678, 9.448, 9.722], [3.362, 8.778, 12.837], [1.741, 9.798, 6.032], [8.56, 4.271, 11.11], [8.673, 8.107, 7.474], [3.147, 9.31, 8.229], [10.499, 7.249, 11.84], [5.947, 8.552, 12.591], [7.267, 9.158, 11.828], [3.262, 2.797, 5.966], [2.335, 5.307, 9.076], [7.347, 8.23, 10.496], [7.207, 0.265, 11.619], [6.706, 1.836, 11.861], [8.669, 8.932, 12.677], [0.245, 10.005, 6.566], [3.889, 2.727, 25.442], [7.91, 8.414, 20.412], [4.92, 1.027, 16.21], [1.448, 2.726, 25.503], [1.184, 0.883, 21.283], [2.597, 4.476, 25.077], [9.097, 7.976, 23.488], [1.959, 8.626, 18.429], [0.009, 6.225, 23.978], [9.138, 9.731, 25.438], [0.796, 7.347, 17.349], [6.854, 9.177, 17.68], [9.851, 4.828, 16.484], [10.479, 6.4, 21.925], [6.237, 0.73, 19.94], [9.137, 2.73, 25.441], [6.696, 2.728, 25.495], [2.596, 0.976, 25.076], [6.377, 0.978, 23.677], [0.207, 8.903, 19.378], [7.843, 4.478, 25.07], [3.884, 4.256, 21.462], [1.448, 9.724, 25.501], [0.01, 2.728, 23.972], [9.1, 0.984, 23.485], [2.331, 3.192, 19.061], [4.101, 6.197, 18.454], [10.441, 9.821, 21.84], [3.975, 9.843, 18.983], [2.653, 7.349, 19.888], [2.596, 7.975, 25.078], [4.047, 1.924, 19.02], [6.299, 9.255, 19.512], [5.258, 6.228, 23.968], [6.373, 4.478, 23.678], [7.844, 7.977, 25.07], [0.298, 3.762, 19.172], [4.338, 0.902, 20.876], [3.849, 0.978, 23.491], [2.018, 4.728, 20.843], [6.697, 6.228, 25.494], [3.89, 9.73, 25.448], [3.87, 8.065, 21.312], [3.848, 7.982, 23.491], [9.783, 8.088, 20.912], [7.846, 0.978, 25.068], [1.125, 0.977, 23.687], [0.012, 9.726, 23.972], [2.302, 5.013, 17.91], [0.284, 5.536, 18.013], [2.72, 10.053, 21.312], [5.259, 2.728, 23.969], [4.281, 4.421, 19.52], [4.655, 6.179, 21.862], [0.088, 2.671, 21.828], [1.123, 4.478, 23.691], [1.45, 6.225, 25.509], [3.892, 6.228, 25.445], [5.213, 9.58, 21.67], [6.697, 9.729, 25.496], [1.258, 1.263, 19.371], [1.931, 10.04, 16.977], [9.094, 4.484, 23.486], [3.846, 4.482, 23.488], [9.138, 6.227, 25.45], [9.734, 6.106, 19.638], [1.125, 7.972, 23.689], [3.491, 0.715, 17.478], [5.258, 9.729, 23.972], [0.106, 4.587, 21.047], [5.19, 2.692, 21.809], [6.374, 7.979, 23.679], [1.555, 3.955, 15.406], [9.086, 8.726, 16.887], [7.891, 1.998, 21.429], [2.254, 2.371, 17.162], [4.816, 3.163, 14.883], [10.47, 1.223, 17.408], [5.557, 7.886, 16.013], [6.287, 2.594, 18.276], [7.039, 5.807, 20.35], [5.214, 7.517, 19.74], [2.772, 2.342, 21.154], [5.691, 5.861, 17.387], [3.432, 7.631, 17.216], [10.159, 2.0, 13.35], [1.984, 7.529, 15.21], [6.882, 0.3, 15.124], [7.566, 5.067, 15.78], [9.919, 4.715, 11.885]]}, "structure_after_r2SCAN": {"cell_angstrom": [10.5, 10.5, 31.0], "elements": "O O O O O Si Si O O O O O O O Si O O Si O O O Si Si Si Si O O Si O O O Si O Si O O O O O O O Si O O O Si O Si O O Si Si O O Si O Si O O Si Si O O O Si O Si O O Si O Si O O O O Hf Hf O Hf Hf O O O O O O O O Hf O O Hf Hf O Hf O Hf Hf O O O Hf O Hf Hf O Hf O Hf O O O O Hf O Hf Hf O Hf O Hf O Hf O O O O O O O O O O O O O O O Hf Hf Hf O O Tl Tl Tl O Tl Tl Tl Tl Tl O O O O Tl Tl Tl Tl O", "tags": "000100001100000111100001011101001111100100100110101111101101001110011110211212212211111222212122211111211222112122121222111211122212112221212112111111111111111111", "positions_angstrom": [[8.595, 2.858, 5.491], [7.49, 2.323, 7.802], [4.572, 2.184, 8.086], [4.408, 6.29, 12.359], [8.938, 7.068, 8.743], [7.246, 3.088, 6.392], [4.482, 1.883, 6.497], [7.182, 4.684, 6.675], [7.91, 3.007, 11.929], [4.835, 0.074, 9.71], [0.291, 10.341, 8.156], [3.583, 8.041, 6.039], [9.866, 8.601, 6.45], [5.073, 6.066, 6.604], [10.054, 2.414, 6.094], [0.973, 5.708, 9.876], [1.903, 5.6, 12.336], [4.693, 1.694, 9.627], [3.314, 2.083, 10.356], [5.875, 2.416, 5.812], [7.478, 7.368, 6.641], [3.532, 6.531, 6.643], [8.811, 2.454, 8.724], [4.524, 7.901, 12.066], [6.568, 6.095, 7.178], [8.795, 3.79, 9.599], [2.406, 9.853, 10.649], [2.679, 2.319, 11.826], [2.935, 6.519, 8.164], [3.423, 4.988, 10.238], [10.207, 0.818, 5.756], [3.209, 9.513, 6.627], [3.584, 3.601, 12.458], [10.121, 8.794, 11.938], [0.805, 9.627, 12.714], [1.149, 2.664, 11.774], [9.006, 1.153, 9.646], [2.65, 5.409, 5.83], [6.499, 6.269, 8.799], [5.939, 2.279, 10.485], [4.184, 0.282, 6.252], [2.167, 3.931, 6.371], [2.86, 0.917, 12.729], [8.343, 9.506, 8.268], [10.048, 2.59, 7.704], [7.667, 6.811, 9.782], [5.96, 1.809, 13.263], [9.527, 10.202, 9.166], [7.782, 5.695, 10.956], [0.786, 3.398, 5.667], [3.378, 5.108, 11.86], [2.358, 9.939, 12.266], [9.976, 9.39, 10.458], [4.317, 8.133, 10.46], [0.564, 5.785, 11.452], [2.064, 4.099, 8.005], [3.679, 9.447, 9.726], [3.348, 8.76, 12.825], [1.741, 9.798, 6.032], [8.549, 4.264, 11.11], [8.673, 8.107, 7.474], [3.147, 9.31, 8.229], [10.494, 7.244, 11.824], [5.941, 8.537, 12.585], [7.262, 9.151, 11.832], [3.262, 2.797, 5.966], [2.335, 5.307, 9.076], [7.341, 8.228, 10.493], [7.205, 0.251, 11.598], [6.701, 1.818, 11.874], [8.666, 8.917, 12.668], [0.245, 10.005, 6.566], [3.729, 2.43, 25.635], [7.822, 8.169, 20.477], [4.808, 0.839, 16.31], [1.287, 2.43, 25.696], [1.05, 0.588, 21.477], [2.436, 4.179, 25.27], [8.936, 7.679, 23.681], [1.949, 8.38, 18.641], [-0.152, 5.928, 24.171], [8.977, 9.434, 25.632], [0.771, 7.094, 17.524], [6.65, 8.922, 17.784], [9.888, 4.584, 16.581], [10.322, 6.109, 22.096], [6.095, 0.43, 20.146], [8.976, 2.433, 25.634], [6.535, 2.431, 25.689], [2.435, 0.679, 25.269], [6.216, 0.682, 23.87], [0.16, 8.633, 19.552], [7.682, 4.181, 25.263], [3.752, 3.973, 21.662], [1.287, 9.427, 25.694], [-0.15, 2.431, 24.165], [8.939, 0.687, 23.678], [2.216, 2.887, 19.276], [4.037, 5.904, 18.66], [10.308, 9.522, 22.02], [3.874, 9.526, 19.084], [2.58, 7.048, 20.073], [2.436, 7.678, 25.271], [3.918, 1.6, 19.224], [6.139, 8.984, 19.63], [5.098, 5.931, 24.161], [6.212, 4.182, 23.872], [7.683, 7.68, 25.263], [0.183, 3.5, 19.326], [4.226, 0.624, 21.106], [3.688, 0.682, 23.684], [1.892, 4.43, 21.023], [6.536, 5.932, 25.687], [3.729, 9.434, 25.641], [3.766, 7.765, 21.525], [3.687, 7.685, 23.684], [9.672, 7.804, 21.049], [7.685, 0.682, 25.261], [0.964, 0.68, 23.88], [-0.149, 9.429, 24.165], [2.239, 4.72, 18.102], [0.246, 5.291, 18.171], [2.597, 9.762, 21.45], [5.098, 2.431, 24.162], [4.173, 4.104, 19.718], [4.538, 5.878, 22.056], [-0.043, 2.391, 21.995], [0.962, 4.182, 23.884], [1.289, 5.928, 25.702], [3.732, 5.931, 25.638], [5.075, 9.287, 21.871], [6.537, 9.432, 25.689], [1.117, 0.987, 19.565], [1.889, 9.752, 17.115], [8.934, 4.187, 23.679], [3.685, 4.185, 23.681], [8.977, 5.93, 25.643], [9.655, 5.877, 19.763], [0.964, 7.675, 23.882], [3.423, 0.457, 17.607], [5.098, 9.432, 24.166], [-0.026, 4.305, 21.209], [5.052, 2.399, 21.999], [6.214, 7.682, 23.872], [1.723, 3.841, 15.7], [9.054, 8.524, 17.292], [7.758, 1.743, 21.681], [2.164, 2.089, 17.356], [4.832, 3.005, 14.965], [10.376, 1.04, 17.588], [5.53, 7.442, 16.16], [6.141, 2.418, 18.63], [6.972, 5.587, 20.607], [5.125, 7.225, 19.954], [2.637, 2.051, 21.349], [5.664, 5.554, 17.646], [3.372, 7.302, 17.396], [10.177, 2.08, 13.408], [1.885, 7.653, 15.412], [6.717, -0.011, 15.286], [7.583, 4.396, 16.19], [9.922, 4.704, 11.861]]}, "run_times": ["melt and quench of 2 cells with the learned potential PET-MAD, 64 runs (162 atoms): 2,665 to 5,609 s each on 4 vCPUs (AMD EPYC, Intel Xeon).", "r²SCAN relaxation, 119 runs (162 atoms): 107 to 829 s each on 16 vCPUs (AMD EPYC, Intel Xeon).", "HSE06 single point, 4 runs (162 atoms): 426 to 900 s each on 16 vCPUs (AMD EPYC, Intel Xeon)."]}